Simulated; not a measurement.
{"defect": "a vacancy of Ga", "place": "1.1 Å into the GaAs from interface 2, the lower (110) face of GaAs under HfO₂", "stack": "HfO₂ on GaAs(110)", "series": ["the Ga vacancy in a stack of HfO₂ on GaAs(110), by its depth at interface 2, the lower (110) face of GaAs under HfO₂"], "model": "The clean cell has 217 atoms and is 11.3 × 12.0 Å in the plane. It repeats 16 Å of GaAs and 11 Å of amorphous HfO₂, with no vacuum. The cell is a periodic stack of 16 Å of GaAs(110), at its own r²SCAN lattice in the plane, and 11 Å of amorphous HfO₂, of about 9.7 g/cm³. The channel's two faces have 10 As–Hf, 10 Ga–O, 2 Ga–H and 2 As–H bonds. The film has just enough oxygen to close every shell. The learned potentials NEP89 and PET-MAD melted the film and cooled it over about 160 ps, with restraints that kept the faces' chosen bonds, the layers and a small dipole, and kept it from crystallising. It was chosen from several such quenches for a clean gap and a weak field in the channel, in r²SCAN. r²SCAN made and undid 12 defects in it, to let it settle, and relaxed its atoms and its period. A real interface has many local structures, and this is only one model. Its faces' As was allowed to bond to the film's metal but not to O, which sets a large dipole. One As atom there is threefold. In HSE06 the film's bands, and probably its defects' levels with them, lie 1.1 eV lower against the channel than on a cation-terminated (001) face, and the barrier for electrons is 1.0 eV in place of 2.1.", "method": "Plane-wave PAW DFT in our DFT code, with waves that fade out about a cutoff of 510 eV and end at 561, the one k-point (¼, ¼, ¼) and 0.01 eV of Gaussian smearing. The meta-GGA r²SCAN and the screened hybrid HSE06 each relaxed all the atoms, at a fixed lattice. The learned potential PET-MAD, which knows no charge, relaxed 68 starts near this site and proposed 32 forms. Rough neutral single points, and then the relaxed states' orbitals, suggested which charges could be stable with the Fermi level between about -1.6 and 2.4 eV on HSE06's scale below. No charge past ±4 was tried, nor past ±2 in a cell that differs from the clean one only by an O atom or an added H. r²SCAN relaxed the likeliest forms, and some that were built by rule, with the charge +1, 0, −1, −2 or −3. In each charge that it held, it also relaxed any new form among the lowest two that another learned potential found from those forms and 32 or more distortions. That search had two rounds, whose starts and forms are counted together, repeats included. The second had more and other distortions, and handed up to twice as many forms to r²SCAN. In the end each charge's Gaussian was moved across the layers from the defect's centre, by its fitted dipole over that charge and by 4 Å at most. The dipole was fitted again there, and that correction is the one used unless it gave a lower energy. The forms were then ranked again. HSE06 relaxed the lowest of them and further starts, with the charge +1, 0, −1, −2 or −3. Each charge's lowest state was then solved again, in every functional, with a free spin and a search for lower electronic states. A charge counts only if it stays at the defect. Its periodic images are removed by this study's own solution of Komsa and Pasquarello's model, with a Gaussian charge and a fitted dipole between layers of calculated permittivity, lined up at the far atoms. As a check, HSE06 relaxed each state again in a cell of twice the area, without that search. A layer's band edges are calculated apart, in the same functional on a k-mesh, and lined up by the potential at its inner atoms. They are the bulk material's, and lack a thin layer's confinement, though a monolayer's are those of the lone sheet. A crystal's have r²SCAN's shift from spin–orbit coupling, which nothing else has, and a glass's lie in the tails of its bands. No energy has vibrations or temperature.", "known_errors": "Against 10 measured levels of dangling bonds at Si and SiC under SiO₂, HSE06 was 0.58 eV off on average (28% of the gap). That failed our check, as it did no better between like cases than predicting no change. On Si its +1/0 levels were on average 0.31 eV too low (28%), and its 0/−1 levels 0.13 eV too high (12%). On SiC those of a C adatom over a second-layer C, which may not be the measured centre, were 2.01 eV too high (62%). Against 46 measured levels of main-group defects in bulk crystals, placed in the middle of such stacks' channels, HSE06 gave a value for 43, and was 0.13 eV off on average (7% of the gap). That missed our marks, but beat predicting no change between like cases. Against 24 measured levels of transition metals placed likewise, HSE06 was 0.18 eV off on average (13% of the gap). That passed our check. Against 9 measured levels in insulators, which are less surely assigned, HSE06 gave a value for 7, and was 0.54 eV off on average (8% of the insulator's calculated gap), mostly too low. That missed our marks, but beat predicting no change between like cases. Against 36 measured valence offsets at insulators, HSE06 was 0.73 eV off on average (36% of their size), mostly too low. That missed our marks, but beat predicting no change between like cases. HSE06's isotropic hyperfine couplings were a median of 22% from 9 measured ones. That missed our marks, but beat predicting no change between like cases. This stack's HSE06 barrier for holes from GaAs into amorphous HfO₂, as a mean over its interfaces, is 0.92 eV (38%) over the median of 3 laboratories' measurements, which span 0.8 eV. This stack's HSE06 barrier for electrons from the valence edge of GaAs into amorphous HfO₂, as a mean over its interfaces, is 1.04 eV (32%) under one laboratory's measurement. A 4×4 k-mesh moved r²SCAN's formation energies of seven defects by up to 0.03 eV (about 1%) in a stack on Si that is 12 Å wide, and a Si vacancy's by 0.18 eV (about 5%) in one of 11 Å. The search for forms had one round unless the method says two, and it can miss a lower one, above all in a glass. After one round, a harder search put some charge over 0.1 eV lower in r²SCAN in 18 of 70 random defects, by 0.55 eV on average (19% of those formation energies) and up to 1.3. After two, a third round did so in 8 of 50 others, by 0.47 eV on average (23% of those formation energies) and up to 1.0. A state with fewer than two unpaired electrons had our DFT code's light search for lower electronic states, and its standard one lowered none of 180 such states. In 139 defects, VASP's r²SCAN levels on the same structures differed by 0.02 eV on average (0.8% of the first layer's HSE06 gap).", "notes": ["In HSE06 these atoms have left their sites in the clean stack, by up to 1.8 Å: in charge −3, Hf200. The energies and levels of such a charge include that rearrangement.", "In HSE06's charge +1, 0 and −1 one of the stack's own H atoms has left its bond (Ga2–H104), which makes another defect. Its energy and levels include that reaction.", "At a level outside the gap of GaAs, one of the two charges would in time give its carrier to those bands. It stays at the defect here, since this thin cell's gap is wider or its own atoms hold it."], "conventions": "Edges, levels and orbitals count from each functional's own valence edge of GaAs, where that layer comes nearest to the defect. A formation energy has the Fermi level there, and exchanges atoms with α-Ga. A solid element has its r²SCAN structure, a dense k-mesh, and no spin unless it's Cr, Mn, Fe, Co or Ni. A hybrid's energy for a metal is a doubtful zero, as the program often warned there of an unstable state, and its search lowered Co and Ni by 0.1 to 0.3 eV an atom. Atoms keep their numbers in the clean stack. The near atoms' places count from the defect's centre, with z across the layers. Each is at its periodic image nearest that, so a bond may cross the cell's edge. An IAO charge is an atom's charge in our DFT code's intrinsic atomic orbitals. A distortion includes any shift of whole layers against each other, which so small a cell can exaggerate.", "the_site_in_the_clean_stack_in_HSE06": {"atoms": [{"atom": "Ga4", "bonds_angstrom": ["O 1.970", "As 2.442", "As 2.444", "As 2.490"], "bond_angles_degrees": [94.9, 107.6, 111.0, 111.3, 113.8, 116.2], "iao_charge": 0.33}], "distances_between_its_neighbours_angstrom": [3.31, 3.57, 3.71, 4.07, 4.07, 4.15]}, "band_edges_eV": {"HSE06": {"GaAs": {"valence": 0.0, "conduction": 1.25}, "amorphous HfO₂": {"valence": -3.11, "conduction": 2.44}}, "HISS": {"GaAs": {"valence": 0.0, "conduction": 1.62}, "amorphous HfO₂": {"valence": -3.54, "conduction": 2.82}}, "TASK": {"GaAs": {"valence": 0.0, "conduction": 1.56}, "amorphous HfO₂": {"valence": -2.75, "conduction": 2.57}}, "r²SCAN": {"GaAs": {"valence": 0.0, "conduction": 0.85}, "amorphous HfO₂": {"valence": -2.57, "conduction": 1.87}}, "G₀W₀ from HSE06, in the bulk crystal, on HSE06's scale, with no like correction to the defect's levels": {"known_error": "G₀W₀'s edges aren't shown to be better than the hybrids'. It has no vertex terms or vibrations, its gap of Si is 1.41 eV, or 26% over the 1.12 measured at room temperature, and a start from r²SCAN made seven crystals' gaps 6 to 15% narrower.", "GaAs": {"valence": -0.58, "conduction": 0.91}}}, "lowest held charges as the Fermi level rises through the gap of GaAs": {"HSE06": ["0", "−1", "−3"], "HISS": ["0", "−1", "−3"], "TASK": ["−1", "−3"], "r²SCAN": ["−1", "−3"]}, "charge_transition_levels": [{"charges": "+1/0", "eV": {"HSE06": -0.06, "HISS": -0.06, "TASK": -0.44, "r²SCAN": -0.37}, "against GaAs": {"under the valence edge": ["HSE06", "HISS", "TASK", "r²SCAN"]}, "in_HSE06": {"both_charges_can_be_the_lowest": true, "mass_weighted_distortion_angstrom_root_u": 10.7, "note": "The two charges differ in their bonds, so the distortion and any relaxation energy include that rebonding, which may have a barrier.", "from the edges of GaAs, eV": {"over_valence": -0.06, "under_conduction": 1.31}, "from the edges of amorphous HfO₂, eV": {"over_valence": 3.05, "under_conduction": 2.5}, "at the fixed atoms of charge +1": {"vertical_level_eV": 0.76, "relaxation_energy_eV": 0.81}, "eV in a cell of twice the area": -0.06}}, {"charges": "0/−1", "eV": {"HSE06": 0.08, "HISS": 0.27, "TASK": -0.04, "r²SCAN": -0.08}, "against GaAs": {"in the gap": ["HSE06", "HISS"], "under the valence edge": ["TASK", "r²SCAN"]}, "in_HSE06": {"both_charges_can_be_the_lowest": true, "mass_weighted_distortion_angstrom_root_u": 4.5, "from the edges of GaAs, eV": {"over_valence": 0.08, "under_conduction": 1.17}, "from the edges of amorphous HfO₂, eV": {"over_valence": 3.19, "under_conduction": 2.37}, "at the fixed atoms of charge 0": {"vertical_level_eV": 0.47, "relaxation_energy_eV": 0.39}, "at the fixed atoms of charge −1": {"vertical_level_eV": -0.15, "relaxation_energy_eV": 0.23}, "eV in a cell of twice the area": 0.1}}, {"charges": "−1/−2", "eV": {"HSE06": 1.55, "HISS": 1.71, "TASK": 1.27, "r²SCAN": 1.17}, "against GaAs": {"over the conduction edge": ["HSE06", "HISS", "r²SCAN"], "in the gap": ["TASK"]}, "in_HSE06": {"both_charges_can_be_the_lowest": false, "mass_weighted_distortion_angstrom_root_u": 7.0, "note": "The two charges differ in their bonds, so the distortion and any relaxation energy include that rebonding, which may have a barrier.", "from the edges of GaAs, eV": {"over_valence": 1.55, "under_conduction": -0.3}, "from the edges of amorphous HfO₂, eV": {"over_valence": 4.66, "under_conduction": 0.89}, "at the fixed atoms of charge −1": {"vertical_level_eV": 2.03, "relaxation_energy_eV": 0.48}, "at the fixed atoms of charge −2": {"vertical_level_eV": 0.03, "relaxation_energy_eV": 1.52}, "eV in a cell of twice the area": 1.52}}, {"charges": "−1/−3", "eV": {"HSE06": 0.99, "HISS": 1.22, "TASK": 0.66, "r²SCAN": 0.71}, "against GaAs": {"in the gap": ["HSE06", "HISS", "TASK", "r²SCAN"]}, "in_HSE06": {"both_charges_can_be_the_lowest": true, "mass_weighted_distortion_angstrom_root_u": 25.0, "note": "The two charges differ in their bonds, so the distortion and any relaxation energy include that rebonding, which may have a barrier.", "from the edges of GaAs, eV": {"over_valence": 0.99, "under_conduction": 0.26}, "from the edges of amorphous HfO₂, eV": {"over_valence": 4.1, "under_conduction": 1.45}, "eV in a cell of twice the area": 1.0}}, {"charges": "−2/−3", "eV": {"HSE06": 0.43, "HISS": 0.73, "TASK": 0.05, "r²SCAN": 0.25}, "against GaAs": {"in the gap": ["HSE06", "HISS", "TASK", "r²SCAN"]}, "in_HSE06": {"both_charges_can_be_the_lowest": false, "mass_weighted_distortion_angstrom_root_u": 24.1, "note": "The two charges differ in their bonds, so the distortion and any relaxation energy include that rebonding, which may have a barrier.", "from the edges of GaAs, eV": {"over_valence": 0.43, "under_conduction": 0.82}, "from the edges of amorphous HfO₂, eV": {"over_valence": 3.54, "under_conduction": 2.01}, "at the fixed atoms of charge −2": {"vertical_level_eV": 1.37}, "at the fixed atoms of charge −3": {"vertical_level_eV": 0.1, "relaxation_energy_eV": 0.33}, "eV in a cell of twice the area": 0.48}}], "U = E(q+1) + E(q−1) − 2E(q), in eV, by q": {"0": {"HSE06": 0.14, "HISS": 0.33, "TASK": 0.4, "r²SCAN": 0.28}, "−1": {"HSE06": 1.47, "HISS": 1.43, "TASK": 1.31, "r²SCAN": 1.26}, "−2": {"HSE06": -1.12, "HISS": -0.98, "TASK": -1.22, "r²SCAN": -0.93}}, "charge_states": [{"charge": "+1", "formation_energy_eV": {"HSE06": 2.6, "HISS": 2.87, "r²SCAN": 2.86}, "in_HSE06": {"net_spin_moment_mu_B": 0, "atoms": [{"atom": "O105", "bonds_angstrom": {"Hf200": 1.935, "Hf177": 1.955}, "bond_angles_degrees": [111.3], "iao_charge": -0.72, "iao_charge_in_the_clean_stack": -0.75}, {"atom": "As16", "bonds_angstrom": {"Ga21": 2.455, "Ga30": 2.478, "As6": 2.611, "Ga19": 2.807}, "bond_angles_degrees": [97.4, 97.6, 103.5, 106.9, 107.1, 141.2], "iao_charge": 0.01, "iao_charge_in_the_clean_stack": -0.09}, {"atom": "As3", "bonds_angstrom": {"H104": 1.512, "Ga2": 2.428, "Ga13": 2.461, "Hf127": 2.962}, "bond_angles_degrees": [95.5, 95.9, 98.9, 102.1, 121.8, 135.4], "iao_charge": -0.16, "iao_charge_in_the_clean_stack": -0.3}, {"atom": "As6", "bonds_angstrom": {"Ga5": 2.476, "Ga15": 2.485, "As16": 2.611, "Hf177": 2.977}, "bond_angles_degrees": [72.8, 96.2, 105.8, 107.9, 113.1, 139.0], "iao_charge": -0.23, "iao_charge_in_the_clean_stack": -0.39}, {"atom": "Ga2", "bonds_angstrom": {"As1": 2.399, "As3": 2.428, "As14": 2.431}, "bond_angles_degrees": [115.3, 116.0, 123.9], "iao_charge": 0.26, "iao_charge_in_the_clean_stack": 0.1}, {"atom": "H104", "bonds_angstrom": {"As3": 1.512}, "iao_charge": 0.02, "iao_charge_in_the_clean_stack": -0.14}, {"atom": "Hf152", "bonds_angstrom": {"O176": 1.886, "O108": 2.073, "O155": 2.098, "O194": 2.102, "O109": 2.107}, "iao_charge": 1.56, "iao_charge_in_the_clean_stack": 1.51}, {"atom": "O125", "bonds_angstrom": {"Hf177": 2.026, "Hf198": 2.201, "Hf168": 2.203}, "bond_angles_degrees": [102.0, 116.8, 138.7], "iao_charge": -0.8, "iao_charge_in_the_clean_stack": -0.8}], "distances_across_the_defect_angstrom": {"As16–As6": 2.61, "O105–As6": 3.11, "O105–As16": 3.73, "As3–As6": 3.87, "O105–As3": 3.97, "As16–As3": 4.23}, "new_bonds_angstrom": {"As3–H104": 1.51, "As6–As16": 2.61}, "broken_bonds_angstrom": {"Ga2–H104": 2.99, "As6–Hf152": 3.69, "O125–Hf200": 2.98}, "largest_move_of_a_host_atom_angstrom": {"within 5 Å": 3.4, "beyond": 0.37}, "localised_orbitals": [{"eV": 0.71, "spin": "both", "filling": 0.0, "share_on_the_near_atoms": 0.59, "largest_shares": {"As6": 0.17, "As16": 0.17, "Ga19": 0.11, "Hf152": 0.06}}], "included_correction_for_periodic_images_eV": 0.06, "near_atoms_angstrom": {"H104": [-0.41, 1.21, -0.02], "As6": [-0.65, -1.52, 0.43], "As16": [1.28, -0.29, 1.69], "O105": [0.91, -0.4, -2.02], "As3": [-1.55, 2.18, -0.26], "Hf177": [-0.01, -2.09, -2.42], "O155": [-1.7, -0.89, -2.64], "Hf200": [0.85, 0.81, -3.53], "Ga15": [-2.5, -1.88, 2.04], "Ga19": [3.03, 1.89, 1.42], "Ga30": [0.14, -0.04, 3.87], "O167": [-0.94, 1.71, -3.35], "Ga5": [0.05, -3.9, 0.29], "Hf127": [-2.7, 0.93, -2.69], "Ga13": [-2.73, 2.12, 1.9], "Ga21": [2.99, -2.04, 1.97], "Ga2": [-0.28, 4.19, 0.22], "O108": [-3.97, -0.32, -1.48], "Hf152": [-3.27, -2.17, -2.09], "As14": [1.6, 3.93, 1.73], "O125": [0.93, -2.09, -4.22], "O194": [-1.77, -3.43, -2.86], "Hf198": [3.13, -2.06, -4.19], "O176": [-3.77, -2.12, -3.91], "As1": [-1.47, -5.77, -0.1], "O109": [-4.24, -3.95, -1.51], "Hf168": [0.5, -1.57, -6.32]}}, "change of HSE06's formation energy in a cell of twice the area, eV": 0.05, "higher_forms_without_the_electronic_search": {"r²SCAN": [{"eV_higher": 0.27, "net_spin_moment_mu_B": 0, "new_bonds_angstrom": {"As3–H104": 1.53}, "broken_bonds_angstrom": {"Ga2–H104": 2.77, "O125–Hf200": 2.98}}, {"eV_higher": 0.46, "net_spin_moment_mu_B": 0, "new_bonds_angstrom": {"As3–As6": 2.5, "As3–As16": 2.53}, "broken_bonds_angstrom": {"Ga2–As3": 3.79, "As3–Hf127": 3.82, "O125–Hf200": 3.12}}, {"eV_higher": 0.64, "net_spin_moment_mu_B": 0, "new_bonds_angstrom": {"Ga2–Ga13": 2.59, "As3–As6": 2.48, "As3–As16": 2.5, "As3–O105": 1.91}, "broken_bonds_angstrom": {"Ga2–As3": 3.62, "As3–Ga13": 3.76, "As3–Hf127": 3.89}}, {"eV_higher": 0.86, "net_spin_moment_mu_B": 0, "new_bonds_angstrom": {"As3–As6": 2.47, "Ga5–Ga15": 2.77, "As6–As16": 2.46, "As6–O105": 1.94}, "broken_bonds_angstrom": {"Ga5–As6": 3.89, "As6–Ga15": 3.54, "As6–Hf152": 4.36}}, {"eV_higher": 1.01, "net_spin_moment_mu_B": 0, "new_bonds_angstrom": {"As3–As20": 2.58, "As6–As16": 2.63}, "broken_bonds_angstrom": {"As6–Hf152": 3.73, "Ga13–As20": 2.95, "O125–Hf200": 3.17}}, {"eV_higher": 1.22, "net_spin_moment_mu_B": 0, "new_bonds_angstrom": {"As3–As16": 2.49, "As6–As16": 2.51, "As16–O105": 1.89, "Ga21–Ga30": 2.83}, "broken_bonds_angstrom": {"As16–Ga19": 4.43, "As16–Ga21": 3.72, "As16–Ga30": 3.69}}]}}, {"charge": "0", "formation_energy_eV": {"HSE06": 2.54, "HISS": 2.81, "r²SCAN": 2.49}, "in_HSE06": {"net_spin_moment_mu_B": 1, "atoms": [{"atom": "O105", "bonds_angstrom": {"Hf200": 1.941, "Hf177": 1.954}, "bond_angles_degrees": [109.8], "iao_charge": -0.72, "iao_charge_in_the_clean_stack": -0.75}, {"atom": "As16", "bonds_angstrom": {"Ga21": 2.426, "Ga30": 2.469, "Ga19": 2.494}, "bond_angles_degrees": [106.5, 108.5, 117.2], "iao_charge": 0.0, "iao_charge_in_the_clean_stack": -0.09}, {"atom": "As3", "bonds_angstrom": {"H104": 1.514, "Ga2": 2.417, "Ga13": 2.461, "Hf127": 2.983}, "bond_angles_degrees": [93.5, 99.8, 100.0, 102.3, 122.4, 132.8], "iao_charge": -0.16, "iao_charge_in_the_clean_stack": -0.3}, {"atom": "As6", "bonds_angstrom": {"Ga15": 2.375, "Ga5": 2.394, "Hf177": 2.812, "Hf152": 2.869}, "bond_angles_degrees": [68.2, 75.8, 99.7, 103.3, 103.9, 166.9], "iao_charge": -0.49, "iao_charge_in_the_clean_stack": -0.39}, {"atom": "Ga2", "bonds_angstrom": {"As1": 2.392, "As3": 2.417, "As14": 2.431}, "bond_angles_degrees": [113.9, 120.1, 121.6], "iao_charge": 0.25, "iao_charge_in_the_clean_stack": 0.1}, {"atom": "H104", "bonds_angstrom": {"As3": 1.514}, "iao_charge": 0.03, "iao_charge_in_the_clean_stack": -0.14}, {"atom": "O125", "bonds_angstrom": {"Hf177": 2.058, "Hf168": 2.193, "Hf198": 2.196}, "bond_angles_degrees": [102.3, 116.9, 138.9], "iao_charge": -0.8, "iao_charge_in_the_clean_stack": -0.8}, {"atom": "Hf200", "bonds_angstrom": {"O105": 1.941, "O153": 1.99, "O167": 2.01, "O189": 2.062, "O138": 2.286}, "iao_charge": 1.56, "iao_charge_in_the_clean_stack": 1.59}], "distances_across_the_defect_angstrom": {"O105–As6": 3.34, "O105–As3": 3.86, "As16–As6": 3.86, "O105–As16": 3.92, "As3–As6": 3.92, "As16–As3": 4.21}, "new_bonds_angstrom": {"As3–H104": 1.51}, "broken_bonds_angstrom": {"Ga2–H104": 3.06, "O125–Hf200": 2.92}, "largest_move_of_a_host_atom_angstrom": {"within 5 Å": 3.65, "beyond": 0.22}, "hirshfeld_spins": {"As16": 0.54}, "hyperfine_couplings_MHz": [{"atom": "As16", "isotope": "As-75", "isotropic": 228.0, "principal_values": [37.6, 40.8, 605.6]}, {"atom": "As6", "isotope": "As-75", "isotropic": 121.6, "principal_values": [98.9, 100.1, 165.9]}, {"atom": "As31", "isotope": "As-75", "isotropic": 54.6, "principal_values": [32.9, 34.6, 96.4]}, {"atom": "As41", "isotope": "As-75", "isotropic": 17.6, "principal_values": [-0.1, 0.8, 52.0]}], "localised_orbitals": [{"eV": 0.43, "spin": "down", "filling": 0.0, "share_on_the_near_atoms": 0.67, "largest_shares": {"As16": 0.43}}], "included_correction_for_periodic_images_eV": -0.02, "near_atoms_angstrom": {"H104": [-0.44, 0.98, 0.14], "O105": [0.9, -0.45, -1.98], "As6": [-1.25, -1.89, 0.13], "As16": [1.62, 0.04, 1.84], "As3": [-1.49, 2.01, -0.22], "Hf177": [-0.03, -2.12, -2.39], "O155": [-1.67, -0.88, -2.8], "Hf200": [0.83, 0.74, -3.51], "Ga30": [0.16, 0.06, 3.83], "O167": [-0.91, 1.73, -3.36], "Ga15": [-2.69, -1.95, 2.02], "Hf127": [-2.67, 0.88, -2.72], "Ga13": [-2.74, 2.12, 1.9], "Ga5": [-0.14, -4.0, 0.21], "Ga19": [3.16, 1.98, 1.54], "Ga2": [-0.25, 4.04, 0.24], "Ga21": [3.01, -1.94, 1.92], "Hf152": [-3.19, -2.21, -1.97], "As14": [1.65, 3.99, 1.75], "O153": [2.06, 2.3, -3.52], "O125": [0.93, -2.1, -4.21], "O138": [2.91, -0.13, -3.86], "O189": [0.44, 0.3, -5.49], "Hf198": [3.12, -2.09, -4.17], "As1": [-1.5, -5.98, -0.15], "Hf168": [0.5, -1.6, -6.31]}}, "change of HSE06's formation energy in a cell of twice the area, eV": 0.05, "higher_forms_without_the_electronic_search": {"r²SCAN": [{"eV_higher": 0.24, "net_spin_moment_mu_B": 1, "new_bonds_angstrom": {"As3–H104": 1.53}, "broken_bonds_angstrom": {"Ga2–H104": 2.76, "O125–Hf200": 2.98}}, {"eV_higher": 1.17, "net_spin_moment_mu_B": 1, "new_bonds_angstrom": {"As3–As20": 2.58}, "broken_bonds_angstrom": {"Ga13–As20": 2.99, "O125–Hf200": 3.13}}, {"eV_higher": 1.4, "net_spin_moment_mu_B": 1, "new_bonds_angstrom": {"As3–As6": 2.45, "Ga5–Ga15": 2.79, "As6–As16": 2.43}, "broken_bonds_angstrom": {"Ga5–As6": 3.75, "As6–Ga15": 3.1, "As6–Hf152": 4.38, "As6–Hf177": 3.53, "O125–Hf200": 3.11}}, {"eV_higher": 1.88, "net_spin_moment_mu_B": 1, "new_bonds_angstrom": {"Ga2–Ga13": 2.59, "As3–As6": 2.47, "As3–O105": 1.95}, "broken_bonds_angstrom": {"Ga2–As3": 3.49, "As3–Ga13": 3.53}}]}}, {"charge": "−1", "formation_energy_eV": {"HSE06": 2.62, "HISS": 3.08, "r²SCAN": 2.41}, "in_HSE06": {"net_spin_moment_mu_B": 0, "atoms": [{"atom": "O105", "bonds_angstrom": {"Hf200": 1.933, "Hf177": 1.951}, "bond_angles_degrees": [110.7], "iao_charge": -0.71, "iao_charge_in_the_clean_stack": -0.75}, {"atom": "As16", "bonds_angstrom": {"Ga21": 2.411, "Ga30": 2.448, "Ga19": 2.452}, "bond_angles_degrees": [98.8, 99.5, 107.2], "iao_charge": -0.18, "iao_charge_in_the_clean_stack": -0.09}, {"atom": "As3", "bonds_angstrom": {"H104": 1.52, "Ga2": 2.42, "Ga13": 2.462, "Hf127": 2.963}, "bond_angles_degrees": [92.4, 99.0, 99.3, 102.6, 123.4, 133.6], "iao_charge": -0.18, "iao_charge_in_the_clean_stack": -0.3}, {"atom": "As6", "bonds_angstrom": {"Ga15": 2.374, "Ga5": 2.39, "Hf177": 2.763, "Hf152": 2.794}, "bond_angles_degrees": [70.0, 76.6, 102.6, 104.0, 107.1, 172.2], "iao_charge": -0.5, "iao_charge_in_the_clean_stack": -0.39}, {"atom": "Ga2", "bonds_angstrom": {"As1": 2.397, "As3": 2.42, "As14": 2.431}, "bond_angles_degrees": [113.1, 121.4, 121.5], "iao_charge": 0.25, "iao_charge_in_the_clean_stack": 0.1}, {"atom": "H104", "bonds_angstrom": {"As3": 1.52}, "iao_charge": 0.04, "iao_charge_in_the_clean_stack": -0.14}, {"atom": "O125", "bonds_angstrom": {"Hf177": 2.09, "Hf198": 2.185, "Hf168": 2.186}, "bond_angles_degrees": [102.4, 117.0, 138.6], "iao_charge": -0.81, "iao_charge_in_the_clean_stack": -0.8}, {"atom": "Hf200", "bonds_angstrom": {"O105": 1.933, "O153": 1.992, "O167": 2.008, "O189": 2.065, "O138": 2.294}, "iao_charge": 1.56, "iao_charge_in_the_clean_stack": 1.59}], "distances_across_the_defect_angstrom": {"O105–As6": 3.39, "O105–As16": 3.63, "As16–As6": 3.75, "O105–As3": 3.86, "As3–As6": 3.96, "As16–As3": 3.97}, "new_bonds_angstrom": {"As3–H104": 1.52}, "broken_bonds_angstrom": {"Ga2–H104": 3.05, "O125–Hf200": 2.93}, "largest_move_of_a_host_atom_angstrom": {"within 5 Å": 3.68, "beyond": 0.2}, "localised_orbitals": [{"eV": -0.13, "spin": "both", "filling": 1.0, "share_on_the_near_atoms": 0.48, "largest_shares": {"As16": 0.18, "As6": 0.15, "As31": 0.04, "Ga19": 0.04}}], "included_correction_for_periodic_images_eV": 0.05, "near_atoms_angstrom": {"H104": [-0.47, 0.96, 0.15], "As16": [1.46, 0.06, 1.56], "O105": [0.89, -0.46, -1.99], "As6": [-1.34, -1.95, 0.08], "As3": [-1.51, 2.0, -0.23], "Hf177": [-0.07, -2.12, -2.37], "O155": [-1.69, -0.89, -2.81], "Hf200": [0.81, 0.73, -3.51], "Ga30": [0.3, 0.09, 3.71], "Ga15": [-2.68, -1.93, 2.04], "O167": [-0.93, 1.72, -3.36], "Hf127": [-2.68, 0.87, -2.7], "Ga13": [-2.73, 2.13, 1.91], "Ga21": [2.95, -1.8, 1.93], "Ga19": [3.11, 1.87, 1.61], "Ga2": [-0.25, 4.01, 0.26], "Ga5": [-0.14, -4.02, 0.22], "Hf152": [-3.23, -2.22, -1.96], "As14": [1.66, 3.97, 1.76], "O153": [2.05, 2.29, -3.53], "O125": [0.92, -2.11, -4.21], "O138": [2.91, -0.14, -3.87], "O189": [0.43, 0.29, -5.49], "Hf198": [3.1, -2.11, -4.16], "As1": [-1.49, -6.01, -0.14], "Hf168": [0.49, -1.61, -6.3]}}, "change of HSE06's formation energy in a cell of twice the area, eV": 0.07, "higher_forms_without_the_electronic_search": {"r²SCAN": [{"eV_higher": 0.24, "net_spin_moment_mu_B": 0, "new_bonds_angstrom": {"As3–H104": 1.54}, "broken_bonds_angstrom": {"Ga2–H104": 2.77, "O125–Hf200": 2.97}}, {"eV_higher": 0.74, "net_spin_moment_mu_B": 0, "new_bonds_angstrom": {"As1–Hf187": 3.24, "Ga2–As16": 2.42, "Ga2–O105": 1.99, "As3–As6": 2.57}, "broken_bonds_angstrom": {"As1–Ga2": 6.15, "Ga2–As14": 3.84}}, {"eV_higher": 1.03, "net_spin_moment_mu_B": 0, "new_bonds_angstrom": {"As3–As16": 2.69}, "broken_bonds_angstrom": {"As3–Hf127": 3.69, "O125–Hf200": 3.03}}, {"eV_higher": 1.25, "net_spin_moment_mu_B": 0, "new_bonds_angstrom": {"As3–As20": 2.59}, "broken_bonds_angstrom": {"Ga13–As20": 3.02, "O125–Hf200": 3.12}}, {"eV_higher": 1.43, "net_spin_moment_mu_B": 2, "new_bonds_angstrom": {"As3–Hf200": 2.84, "H104–Hf200": 2.1}, "broken_bonds_angstrom": {"O125–Hf200": 4.26, "O138–Hf200": 3.69, "O189–Hf200": 3.92}}, {"eV_higher": 1.78, "net_spin_moment_mu_B": 0, "new_bonds_angstrom": {"As3–Ga15": 2.74, "As6–As23": 2.48}, "broken_bonds_angstrom": {"As6–Hf177": 3.63, "Ga15–As23": 3.84, "O125–Hf200": 3.07}}]}}, {"charge": "−2", "formation_energy_eV": {"HSE06": 4.17, "HISS": 4.79, "r²SCAN": 3.58}, "in_HSE06": {"net_spin_moment_mu_B": 1, "atoms": [{"atom": "O105", "bonds_angstrom": {"Hf200": 1.93, "Hf177": 1.951}, "bond_angles_degrees": [111.3], "iao_charge": -0.7, "iao_charge_in_the_clean_stack": -0.75}, {"atom": "As16", "bonds_angstrom": {"Ga21": 2.423, "Ga30": 2.444, "Ga19": 2.464}, "bond_angles_degrees": [98.2, 99.0, 106.3], "iao_charge": -0.16, "iao_charge_in_the_clean_stack": -0.09}, {"atom": "As3", "bonds_angstrom": {"Ga13": 2.41, "Ga2": 2.483, "Hf127": 2.92}, "bond_angles_degrees": [105.0, 122.3, 127.3], "iao_charge": -0.2, "iao_charge_in_the_clean_stack": -0.3}, {"atom": "As6", "bonds_angstrom": {"Ga15": 2.376, "Ga5": 2.406, "Hf177": 2.75, "Hf152": 2.794}, "bond_angles_degrees": [69.9, 77.3, 101.8, 104.6, 107.5, 171.6], "iao_charge": -0.48, "iao_charge_in_the_clean_stack": -0.39}, {"atom": "O125", "bonds_angstrom": {"Hf177": 2.105, "Hf168": 2.173, "Hf198": 2.173}, "bond_angles_degrees": [102.8, 116.5, 138.1], "iao_charge": -0.81, "iao_charge_in_the_clean_stack": -0.8}, {"atom": "Hf200", "bonds_angstrom": {"O105": 1.93, "O153": 1.987, "O167": 2.003, "O189": 2.067, "O138": 2.324}, "iao_charge": 1.56, "iao_charge_in_the_clean_stack": 1.59}], "distances_across_the_defect_angstrom": {"O105–As6": 3.41, "O105–As16": 3.64, "As16–As6": 3.75, "O105–As3": 3.89, "As16–As3": 3.95, "As3–As6": 4.04}, "broken_bonds_angstrom": {"O125–Hf200": 2.97}, "largest_move_of_a_host_atom_angstrom": {"within 5 Å": 0.33, "beyond": 0.08}, "hirshfeld_spins": {"As3": 0.66}, "hyperfine_couplings_MHz": [{"atom": "As3", "isotope": "As-75", "isotropic": 89.1, "principal_values": [-133.2, -126.9, 527.5]}, {"atom": "As16", "isotope": "As-75", "isotropic": 102.3, "principal_values": [96.1, 97.5, 113.4]}, {"atom": "As1", "isotope": "As-75", "isotropic": 54.4, "principal_values": [40.2, 41.0, 81.9]}, {"atom": "As20", "isotope": "As-75", "isotropic": 49.8, "principal_values": [34.9, 36.3, 78.2]}], "localised_orbitals": [{"eV": 0.07, "spin": "down", "filling": 1.0, "share_on_the_near_atoms": 0.56, "largest_shares": {"As6": 0.21, "As16": 0.19, "Ga19": 0.04, "As1": 0.04}}, {"eV": 0.07, "spin": "up", "filling": 1.0, "share_on_the_near_atoms": 0.53, "largest_shares": {"As16": 0.17, "As6": 0.16, "As3": 0.07, "As31": 0.04}}, {"eV": 1.29, "spin": "down", "filling": 0.0, "share_on_the_near_atoms": 0.77, "largest_shares": {"As3": 0.55}}], "included_correction_for_periodic_images_eV": 0.22, "near_atoms_angstrom": {"As16": [1.44, 0.11, 1.54], "O105": [0.89, -0.45, -2.01], "As6": [-1.32, -1.97, 0.09], "As3": [-1.49, 2.05, -0.24], "Hf177": [-0.08, -2.11, -2.36], "O155": [-1.7, -0.87, -2.8], "Hf200": [0.78, 0.76, -3.51], "Ga30": [0.3, 0.1, 3.7], "Hf127": [-2.68, 0.91, -2.65], "Ga13": [-2.66, 2.11, 1.87], "Ga15": [-2.68, -1.94, 2.04], "Ga2": [0.16, 3.9, -0.11], "Ga21": [2.92, -1.77, 1.92], "O167": [-0.95, 1.76, -3.38], "Ga19": [3.1, 1.93, 1.65], "Ga5": [-0.14, -4.06, 0.21], "H104": [1.21, 3.88, -1.28], "Hf152": [-3.23, -2.2, -1.94], "O153": [2.03, 2.3, -3.55], "O125": [0.91, -2.12, -4.22], "O138": [2.89, -0.13, -3.88], "O189": [0.42, 0.3, -5.49], "Hf198": [3.09, -2.11, -4.15], "Hf168": [0.49, -1.61, -6.29]}}, "change of HSE06's formation energy in a cell of twice the area, eV": 0.04, "higher_forms_without_the_electronic_search": {"HSE06": [{"eV_higher": 0.12, "net_spin_moment_mu_B": 1, "new_bonds_angstrom": {"As3–Hf200": 2.84, "H104–Hf200": 2.09}, "broken_bonds_angstrom": {"O125–Hf200": 4.25, "O138–Hf200": 3.7, "O189–Hf200": 3.97}}], "r²SCAN": [{"eV_higher": 0.13, "net_spin_moment_mu_B": 1, "new_bonds_angstrom": {"As3–Hf200": 2.83, "H104–Hf200": 2.1}, "broken_bonds_angstrom": {"O125–Hf200": 4.27, "O138–Hf200": 3.72, "O189–Hf200": 3.95}}, {"eV_higher": 0.33, "net_spin_moment_mu_B": 1, "new_bonds_angstrom": {"As1–Hf187": 3.19, "Ga2–As16": 2.44, "Ga2–O105": 1.99, "H104–Hf200": 2.19}, "broken_bonds_angstrom": {"As1–Ga2": 5.76, "Ga2–As14": 4.01, "O125–Hf200": 2.99}}]}}, {"charge": "−3", "formation_energy_eV": {"HSE06": 4.59, "HISS": 5.51, "r²SCAN": 3.83}, "in_HSE06": {"net_spin_moment_mu_B": 0, "atoms": [{"atom": "O105", "bonds_angstrom": {"Hf200": 1.912, "Hf177": 1.97}, "bond_angles_degrees": [135.0], "iao_charge": -0.69, "iao_charge_in_the_clean_stack": -0.75}, {"atom": "As16", "bonds_angstrom": {"Ga21": 2.42, "Ga30": 2.446, "Ga19": 2.456}, "bond_angles_degrees": [99.0, 99.4, 106.0], "iao_charge": -0.19, "iao_charge_in_the_clean_stack": -0.09}, {"atom": "As3", "bonds_angstrom": {"Ga13": 2.404, "Ga2": 2.462, "Hf200": 2.772, "Hf127": 2.866}, "bond_angles_degrees": [73.0, 74.5, 97.9, 123.8, 128.1, 159.4], "iao_charge": -0.52, "iao_charge_in_the_clean_stack": -0.3}, {"atom": "As6", "bonds_angstrom": {"Ga15": 2.36, "Ga5": 2.378, "Hf152": 2.798, "Hf177": 2.837}, "bond_angles_degrees": [69.9, 78.7, 101.9, 105.3, 106.9, 171.7], "iao_charge": -0.5, "iao_charge_in_the_clean_stack": -0.39}, {"atom": "O125", "bonds_angstrom": {"Hf177": 2.038, "Hf198": 2.149, "Hf168": 2.184}, "bond_angles_degrees": [106.3, 118.3, 132.4], "iao_charge": -0.8, "iao_charge_in_the_clean_stack": -0.8}, {"atom": "Hf200", "bonds_angstrom": {"O105": 1.912, "O167": 1.951, "O153": 2.026, "H104": 2.09, "As3": 2.772}, "iao_charge": 1.42, "iao_charge_in_the_clean_stack": 1.59}, {"atom": "O138", "bonds_angstrom": {"Hf113": 1.935, "Hf198": 1.939}, "bond_angles_degrees": [135.8], "iao_charge": -0.72, "iao_charge_in_the_clean_stack": -0.78}, {"atom": "O189", "bonds_angstrom": {"Hf130": 1.926, "Hf168": 1.94}, "bond_angles_degrees": [123.4], "iao_charge": -0.71, "iao_charge_in_the_clean_stack": -0.76}], "distances_across_the_defect_angstrom": {"O105–As6": 3.44, "O105–As16": 3.58, "O105–As3": 3.7, "As16–As6": 3.76, "As3–As6": 3.85, "As16–As3": 3.95}, "new_bonds_angstrom": {"As3–Hf200": 2.77, "H104–Hf200": 2.09}, "broken_bonds_angstrom": {"O125–Hf200": 4.26, "O138–Hf200": 3.77, "O189–Hf200": 4.01}, "largest_move_of_a_host_atom_angstrom": {"within 5 Å": 1.77, "beyond": 0.5}, "localised_orbitals": [{"eV": 0.0, "spin": "both", "filling": 1.0, "share_on_the_near_atoms": 0.48, "largest_shares": {"As6": 0.18, "As16": 0.13, "As3": 0.05, "As1": 0.04}}, {"eV": 0.18, "spin": "both", "filling": 1.0, "share_on_the_near_atoms": 0.65, "largest_shares": {"As3": 0.26, "As6": 0.15, "As16": 0.07, "As1": 0.05}}], "included_correction_for_periodic_images_eV": 0.36, "near_atoms_angstrom": {"As16": [1.5, 0.1, 1.55], "O105": [0.93, -0.27, -1.97], "As6": [-1.31, -1.92, 0.06], "As3": [-1.51, 1.92, -0.25], "Hf200": [0.56, 1.61, -2.06], "Hf177": [-0.05, -1.9, -2.48], "O155": [-1.75, -0.84, -2.79], "Ga30": [0.31, 0.09, 3.69], "H104": [1.13, 3.39, -1.13], "Ga15": [-2.66, -1.92, 2.0], "Ga13": [-2.65, 2.08, 1.86], "O167": [-0.96, 1.81, -3.27], "Ga2": [-0.02, 3.86, 0.02], "Hf127": [-2.73, 0.94, -2.65], "Ga5": [-0.08, -3.95, 0.15], "Ga21": [2.98, -1.78, 1.93], "Ga19": [3.13, 1.93, 1.68], "Hf152": [-3.22, -2.2, -1.96], "O153": [1.95, 2.32, -3.36], "O125": [1.0, -2.05, -4.22], "O138": [3.47, -0.29, -3.55], "Hf198": [3.14, -2.11, -4.12], "Hf113": [3.51, 1.45, -4.4], "O189": [0.01, 0.29, -5.81], "Hf168": [0.5, -1.53, -6.28], "Hf130": [0.76, 1.84, -6.67]}}, "change of HSE06's formation energy in a cell of twice the area, eV": 0.09, "higher_forms_without_the_electronic_search": {"r²SCAN": [{"eV_higher": 0.47, "net_spin_moment_mu_B": 0, "broken_bonds_angstrom": {"O125–Hf200": 3.02}}, {"eV_higher": 1.17, "net_spin_moment_mu_B": 0, "new_bonds_angstrom": {"As3–H104": 1.53}, "broken_bonds_angstrom": {"Ga2–H104": 3.01, "O125–Hf200": 3.02}}]}}], "to_add_to_HSE06's_formation_energies_eV": {"with Ga from GaAs that is in equilibrium with the element As": -0.93}, "agreement_of_the_functionals": {"formation_energies_of_one_sign": "5 of 5"}, "run_times": ["r²SCAN relaxation in our DFT code, 13 runs (216 to 217 atoms): 143 to 791 s each on 16 vCPUs (AMD EPYC, AMD EPYC 9755, Intel Xeon).", "search of the defect's forms with the learned potential PET-MAD, 2 runs (216 atoms): 276 to 386 s each on 16 vCPUs (AMD EPYC, Intel Xeon).", "r²SCAN single point with a search for lower states in our DFT code (217 atoms): 282 s on 32 vCPUs (Intel Xeon).", "r²SCAN rough single points on the proposed forms in our DFT code, 8 runs (216 atoms): 170 to 394 s each on 16 vCPUs (AMD EPYC, AMD EPYC 9755, Intel Xeon).", "r²SCAN relaxation in our DFT code, 9 runs (216 atoms): 200 to 1,187 s each on 32 vCPUs (AMD EPYC, AMD EPYC 9755, Intel Xeon).", "relaxations with a learned potential, and not DFT, 10 runs (216 atoms): 5 to 10 s each on one shared H100.", "r²SCAN relaxation in our DFT code, 40 runs (216 to 217 atoms): 14 to 37 s each on one H100.", "r²SCAN single point with a search for lower states in our DFT code, 11 runs (216 atoms): 19 to 52 s each on one H100.", "HSE06 relaxation in our DFT code (217 atoms): 416 s on 32 vCPUs (AMD EPYC).", "HSE06 single point with a search for lower states in our DFT code, 14 runs (216 to 217 atoms): 64 to 108 s each on one H100.", "HSE06 relaxation in our DFT code, 11 runs (216 to 433 atoms): 22 to 149 s each on one H100.", "HISS single point with a search for lower states in our DFT code, 5 runs (216 atoms): 79 to 99 s each on one H100.", "HISS single point with a search for lower states in our DFT code (217 atoms): 97 s on one H200.", "TASK single point with a search for lower states in our DFT code, 5 runs (216 atoms): 19 to 33 s each on one H100.", "TASK single point with a search for lower states in our DFT code (217 atoms): 24 s on one H200.", "HSE06 relaxation in our DFT code (434 atoms): 2,775 s on 60 vCPUs (AMD EPYC)."]}